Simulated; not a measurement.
{"formula": "MgHfZnGa", "space_group": "Pmmm", "property": "orbital make-up of the electronic states", "method": {"name": "r²SCAN, with Löwdin's projections of the states", "program": "our DFT code", "known_error": "In our tests on 61 crystals, our DFT code and VASP agreed within 0.05 eV on a centre and 1 point on a share nine times in ten, but another choice of orbitals often changes a share by 10 to 60% of itself, and typically moves a centre by 0.1 eV, or by 0.3 for an early metal's d and 0.7 for a metal's p."}, "notes": ["Our DFT code projects the states on free atoms' orbitals, made orthogonal by Löwdin's method, and our own script averages over energy, so counts and shares are approximate.", "A shell's centre is the mean energy of the middle 80% of its filled states, over all its element's atoms, and its marks are the means around their 10% and 90% points. Its count includes its share of the bonds, so a formally empty shell has one too.", "In our tests against measurement (in arXiv:1505.05245 and arXiv:2007.11150), r²SCAN put the d states of Zn and Cd 1.6 to 3.2 eV too high.", "Energies are from the Fermi level, and states are counted down to −17 eV. A shell may have gaps between its marks, so its centre is a mean and needn't be a level. Weight in a distant band can pull a mark far out, and the centre too.", "Densities of states are of both spins, and are converged to about 5%, except beside narrow peaks and in dips. Those at the Fermi level are averaged over about 0.1 eV, so beside a steep edge they take in its tail.", "The rest of the states lies in shells that aren't named, such as most elements' outer s, or in no orbital, as between the atoms. Most metals' empty p shells aren't projected on, so their neighbours' counts and shares take in part of that weight.", "These states are calculated without spin–orbit coupling, which would split Hf 5d."], "structure": {"cell": {"a": 3.888, "b": 4.146, "c": 4.3}, "sites": [["Mg", "1a", 0, 0, 0], ["Hf", "1g", 0, 0.5, 0.5], ["Zn", "1f", 0.5, 0.5, 0], ["Ga", "1d", 0.5, 0, 0.5]], "relaxed_in": "r²SCAN", "starting_structure": "a calculated one from the Alexandria database"}, "values": {"filled_shells": {"Hf 5d": {"electrons_per_atom": 3.7, "centre_eV": -2.05, "lower_mark_eV": -5.7, "upper_mark_eV": -0.4}, "Zn 3d": {"electrons_per_atom": 9.9, "centre_eV": -7.46, "lower_mark_eV": -7.6, "upper_mark_eV": -7.3}, "Ga 4s": {"electrons_per_atom": 1.3, "centre_eV": -6.77, "lower_mark_eV": -8.8, "upper_mark_eV": -3.5}, "Ga 4p": {"electrons_per_atom": 2.9, "centre_eV": -2.91, "lower_mark_eV": -6.4, "upper_mark_eV": -0.9}}, "states_at_the_fermi_level_per_eV_per_atom": 0.3, "mean_states_per_eV_per_atom_in_ranges_from_the_fermi_level": {"−1.5 to 0 eV": 0.46, "−0.3 to 0 eV": 0.32, "0 to 0.3 eV": 0.3, "0 to 1.5 eV": 0.32}, "shares_at_the_fermi_level_percent": {"Hf 5d": 70, "Ga 4p": 11, "Zn 3d": 1, "the rest": 17}, "states_at_the_fermi_level_per_eV_per_atom_of_its_element": {"Hf 5d": 0.85, "Zn 3d": 0.01, "Ga 4s": 0.005, "Ga 4p": 0.14}}, "ground_state": {"method": "r²SCAN", "program": "our DFT code", "energy_above_hull_meV_per_atom": 57, "magnetic_order": "none"}, "notes_on_the_results": {"notes": ["Within 1.5 eV of the Fermi level the density of states, per eV and atom and averaged over about 0.1 eV, is highest (0.63) at the lower end of that range. Within 1.5 eV of the Fermi level it is lowest (0.24) at +0.95 eV."]}, "run_times": {"this_property": ["Our DFT code, r²SCAN single point with density of states (4 atoms, 648 k-points, 4,080-point k-mesh for the density of states): 32 s on 4 vCPUs (AMD EPYC)."]}}